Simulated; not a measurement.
{"formula": "Ga2VI8", "space_group": "C2/m", "property": "band gap", "method": {"name": "HSE06, without phonons or spin–orbit coupling, but for the values that name the coupling", "program": "dft", "known_error": "In our tests on 44 magnetic insulators of 3d metals, HSE06 missed the measured gap, mostly an edge of absorption, by 0.7 eV on average, and was usually too wide."}, "notes": ["Whether the gap is direct is judged in the zone of the magnetic cell, which is twice as large as the crystal's primitive cell and folds its bands.", "HSE06 can hold up moments and open a false gap in a compound that is really a metal, as many with one d electron or a mixed valence are.", "That is with the moments along c, and is only an estimate, since a magnet's band edges may be other states in the two methods.", "The remaining notes are on the crystal's structure and ground state.", "r²SCAN+U+rVV10 can choose the wrong magnetic order, or give one to a crystal that really has none."], "caution": "The crystal's structure or ground state is in some doubt; see the notes after the results.", "structure": {"cell": {"a": 14.384, "b": 8.64, "c": 6.804, "beta": 92.45}, "sites": [["Ga", "4i", 0.1726, 0, 0.6136], ["V", "2a", 0, 0, 0], ["I", "4i", 0.1728, 0, 0.2354], ["I", "4i", 0.3407, 0, 0.7313], ["I", "8j", 0.0811, 0.2295, 0.7586]], "relaxed_in": "r²SCAN+U+rVV10 (U = 1 eV on V)", "starting_structure": "a calculated one from the Open Quantum Materials Database"}, "values": {"band_gap_eV": 2.48, "gap_type": "indirect", "least_direct_gap_eV": 2.53, "band_gap_with_spin_orbit_eV": 2.47, "sizes_of_the_largest_moments_within_atomic_spheres_μB": {"V": 2.68}}, "ground_state": {"method": "r²SCAN+U+rVV10", "program": "dft", "energy_above_hull_meV_per_atom": 5, "band_gap_eV": 1.76, "band_gap_with_spin_orbit_eV": 1.75, "magnetic_order": "antiferromagnetic"}, "notes_on_the_results": {"notes": ["The gap with spin–orbit coupling is HSE06's, less the 0.01 eV that the coupling takes from the gap in r²SCAN+U+rVV10 on this structure.", "The remaining notes are on the crystal's structure and ground state.", "The crystal's relaxation moved far from the starting structure."]}, "run_times": {"this_property": ["HSE06 single point with band energies (22 atoms, 12 k-points, bands at 6 k-points, spin-polarised): 2.3 min on 32 vCPUs (Intel Xeon)."]}}